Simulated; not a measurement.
{"formula": "In2Se", "space_group": "Pnnm", "property": "barrier to an atom's migration", "of": {"atom": "Se", "mechanism": "vacancy", "path": "the easiest"}, "method": {"name": "a search for hops in the learned potential PET-MAD, which gave no path to be calculated in r²SCAN+rVV10", "program": "UPET 0.3.1 and ASE 3.30", "known_error": "Nonmetals' vacancies in metals weren't tested against measurements, but plain r²SCAN missed 15 measured barriers of other vacancies by 0.12 eV on average."}, "notes": ["Within one search, any second potential only recalculates the energies, with no atom moved, and its figures aren't given here."], "caution": "The crystal's structure or ground state is in some doubt; see the notes after the results.", "values": {"barrier_eV": null}, "structure": {"cell": {"a": 11.355, "b": 15.185, "c": 3.867}, "sites": [["In", "4g", 0.0886, 0.1136, 0], ["In", "4g", 0.1845, 0.4791, 0], ["In", "4g", 0.2573, 0.7481, 0], ["In", "4g", 0.3943, 0.1291, 0], ["Se", "4g", 0.0687, 0.3192, 0], ["Se", "4g", 0.1576, 0.9176, 0]], "relaxed_in": "r²SCAN+rVV10", "starting_structure": "a calculated one from the Materials Project"}, "ground_state": {"method": "r²SCAN+rVV10", "program": "dft", "energy_above_hull_meV_per_atom": 124, "magnetic_order": "none"}, "notes_on_the_results": {"notes": ["No barrier is given, since the perfect crystal is unstable in the learned potential PET-MAD: relaxed from small random shifts, its atoms end up to 1.5 Å from their sites, and its energy falls by 13 meV per atom, which is too far for the search to follow hops between those sites. That rests on structures that the potential relaxed and DFT didn't.", "The remaining notes are on the crystal's structure and ground state.", "Another structure of this formula, one from Alexandria in space group P-3m1, lies 75 meV per atom below the crystal."]}, "run_times": {"this_property": ["The learned potential PET-MAD, relaxations and nudged elastic bands for a vacancy's hops, unfinished (71 atoms): 35 s on 16 vCPUs (AMD EPYC)."]}}